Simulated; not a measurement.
{"formula": "Cs3Sb2Br9", "space_group": "P-3m1", "property": "an insulator's gap by self-consistent GW, with excitons in the screening", "method": {"name": "QSGW with the vertex, starting from the crystal as relaxed in r²SCAN+rVV10", "program": "VASP 6.6.1; our DFT code", "as_run": ["QSGW with the vertex, by VASP on top of our DFT code's G₀W₀, on the structure that r²SCAN+rVV10 relaxed in our DFT code, without spin–orbit coupling or phonons. Starting from HSE06, the levels and orbitals are iterated in both G and the screening, first plainly and then with the attraction between electrons and holes in the screening."], "by_quantity": ["band gap, least direct gap: QSGW with the vertex"], "in_general": "Quasiparticle self-consistent GW, with a vertex that adds the attraction between electrons and holes to its screening, and so removes most of plain QSGW's excess. A like method missed measured gaps by 0.3 eV on average over 101 crystals (Großmann and colleagues, 2025). Spin–orbit coupling and phonons, which both narrow gaps, are left out. Our DFT code calculates the first step and VASP the further cycles. Our own scripts extrapolate the first step in plane waves and k-points, add the cycles' change, corrected for their coarse mesh, and interpolate onto denser bands.", "caveats": ["The vertex's step is from 4 k-points, with 50 filled bands and 50 empty ones. The numerical error is about ±0.29 eV, its largest part from the vertex's bands and cycles."]}, "notes": ["QSGW with the vertex, by VASP on top of our DFT code's G₀W₀, on the structure that r²SCAN+rVV10 relaxed in our DFT code, without spin–orbit coupling or phonons. Starting from HSE06, the levels and orbitals are iterated in both G and the screening, first plainly and then with the attraction between electrons and holes in the screening.", "The attraction between electrons and holes makes the electrons screen more strongly, and that is what narrows the gap."], "values": {"band_gap_by_QSGW_with_the_vertex_in_eV": 3.54, "least_direct_gap_by_QSGW_with_the_vertex_in_eV": 3.54}, "structure": {"cell": {"a": 7.829, "c": 9.668}, "sites": [["Cs", "1a", 0, 0, 0], ["Cs", "2d", "1/3", "2/3", 0.3305], ["Sb", "2d", "1/3", "2/3", 0.8087], ["Br", "3e", 0.5, 0, 0], ["Br", "6i", 0.1676, 0.8324, 0.6602]], "relaxed_in": "r²SCAN+rVV10", "starting_structure": "a measured one from the Crystallography Open Database"}, "notes_on_the_results": {"notes": ["Band gap by QSGW with the vertex: 3.54 eV, direct, at Γ. Other k-points, in another valley or along a flat band, lie so near an edge in energy that whether the gap is direct is too close to tell. Taken at face value, the conduction band is 0.02 eV higher at a point near k = (0, 0.23, 0.36) than at Γ. Here k is in the reciprocal axes of the conventional cell.", "Between the two edge states HSE06 gives a gap of 2.38 eV, one step of GW from it gives 3.36, QSGW gives 3.77 and QSGW with the vertex gives 3.54.", "Spin–orbit coupling narrows r²SCAN's gap by 0.13 eV, which isn't included."], "on_the_method": {"uncertainty_of_the_calculation": {"band gap": "0.29 eV"}}}, "run_times": {"this_calculation": ["Our DFT code, G₀W₀@HSE06 quasiparticle energies with their ground state (14 atoms, 6 k-points, 1,225 bands, 100 eV screening cutoff): 1.8 min on 4 vCPUs (AMD EPYC).", "Our DFT code, G₀W₀@HSE06 quasiparticle energies with their ground state (14 atoms, 9 k-points, 1,225 bands, 100 eV screening cutoff): 30 s on 16 vCPUs (AMD EPYC).", "Our DFT code, G₀W₀@r²SCAN quasiparticle energies with their ground state, 2 runs (14 atoms, 1 k-point): 15 s (1,225 bands, 100 eV screening cutoff) and 45 s (1,365 bands, 105 eV screening cutoff) on 4 vCPUs (AMD EPYC).", "Our DFT code, G₀W₀@r²SCAN quasiparticle energies with their ground state (14 atoms, 1 k-point, 2,581 bands, 165 eV screening cutoff): 25 s on 16 vCPUs (AMD EPYC).", "Our DFT code, G₀W₀@r²SCAN quasiparticle energies with their ground state (14 atoms, 1 k-point, 4,996 bands, 260 eV screening cutoff): 68 s on 60 vCPUs (AMD EPYC).", "Our DFT code, r²SCAN+rVV10 single point with band energies (14 atoms, 18 k-points, bands at 3 k-points): 6 s on 4 vCPUs (AMD EPYC).", "Our DFT code, r²SCAN single point, 2 runs (14 atoms): 11 s (100 k-points) and 16 s (18 k-points) on 4 vCPUs.", "Our DFT code, r²SCAN single point with band energies (14 atoms, 18 k-points, bands at 44 k-points): 7 s on 16 vCPUs (Intel Xeon).", "Our DFT code, r²SCAN single point with band energies, 3 runs (14 atoms, 18 k-points): from 6 s (bands at 1 k-point) to 29 s (bands at 16 k-points) on 4 vCPUs, summing to 43 s.", "Our DFT code, r²SCAN+SOC single point with band energies (14 atoms, 18 k-points, with a search for the band edges over many further k-points): 14 s on 16 vCPUs (AMD EPYC)."]}}